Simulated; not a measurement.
{"formula": "In2AlSe4", "space_group": "I-42m", "property": "Bader charges", "method": {"name": "r²SCAN+rVV10, with Bader's analysis of the density", "program": "our DFT code", "known_error": "In our tests on over 100 crystals, our DFT code's and VASP's mean charges of an element differed by 0.01 e in the median, and by about 0.3 e at most, in perchlorates, where our DFT code's match a calculation with all the electrons."}, "notes": ["A Bader charge is not an oxidation state: in a salt it's usually smaller, and in an alloy it also counts how the atoms share the space.", "Our own script averages the atoms' charges, and gives any maximum of the density on a bond between two like atoms of a non-metal or metalloid to those atoms.", "Electrons between the atoms, as in an electride, count as an atom's unless the density has a maximum there."], "values": {"mean_charges_e": {"In": 1.01, "Al": 2.21, "Se": -1.06}, "mean_basin_volumes_Å3": {"In": 22.3, "Al": 6.5, "Se": 36.8}}, "structure": {"cell": {"a": 6.5, "c": 9.393}, "sites": [["In", "4d", 0, 0.5, 0.25], ["Al", "2a", 0, 0, 0], ["Se", "8i", 0.2387, 0.2387, 0.1025]], "relaxed_in": "r²SCAN+rVV10", "starting_structure": "a calculated one from the Alexandria database"}, "ground_state": {"method": "r²SCAN+rVV10", "program": "our DFT code", "energy_above_hull_meV_per_atom": 101, "magnetic_order": "none"}, "run_times": {"this_property": ["Our DFT code, r²SCAN+rVV10 single point with Bader charges (7 atoms, 432 k-points): 21 s on 4 vCPUs (AMD EPYC)."]}}